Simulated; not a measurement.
{"formula": "Sr2CaPt7B2", "space_group": "R-3m", "property": "relaxed structure and formation energy", "method": {"name": "r²SCAN", "program": "our DFT code", "known_error": "On alloys and other crystals with few anions or none in our tests, it missed measured formation enthalpies by 0.05 eV per atom and volumes by 1.5% on average. Its competing phases and elements may have used any of our builds. Put on one zero, their energies agreed within 0.13 meV per atom in nine of ten, but about one magnetic run in fifty ended in another state."}, "notes": ["A learned potential took the relaxation's first steps, and DFT finished it. No distortion of lower symmetry was looked for, except any that an order of spins or orbitals brings, so the crystal may be unstable against one.", "The values with spin–orbit coupling rest on a further run, with no atom moved. All the others leave it out. In our tests on six compounds, our DFT code and VASP differed by 0.01 eV per atom on average in the coupling's effect on the formation energy.", "The hull is built from a list of measured and predicted phases of these elements, in the same method. Most of those were relaxed by a learned potential and then loosely by DFT, which in a few left the potential's cell as it was.", "In our tests the cohesive energies of 22 transition metals missed by 0.4 eV per atom on average, and a compound carries its elements' errors in proportion.", "The states at the Fermi level are averaged over about 0.1 eV.", "A label such as Pt1 counts that element's sites, in the structure's order.", "Our list of phases has no other structure of this formula, so none was compared."], "values": {"formation_energy_eV_per_atom": -0.889, "energy_above_hull_meV_per_atom": 0, "cohesive_energy_eV_per_atom": 5.71, "band_gap_eV": 0.0, "states_at_fermi_level_per_eV_per_atom": 0.17, "unenhanced_sommerfeld_coefficient_mJ_per_K2_per_mol_of_atoms": 0.4, "density_g_per_cm3": 12.96, "volume_Å3_per_atom": 17.12, "magnetic_order": "none", "formation_energy_with_spin_orbit_eV_per_atom": -0.857, "band_gap_with_spin_orbit_eV": 0.0, "states_at_fermi_level_with_spin_orbit_per_eV_per_atom": 0.19, "dimensions_of_bonding": 3, "is_polar": false, "nearest_neighbours_Å": {"Pt–B": 2.16, "Pt–Pt": 2.75, "Ca–Pt": 3.15, "Sr–Pt": 3.25}, "neighbours": {"Sr": "12 Pt (3 at 3.25, 6 at 3.32 and 3 at 3.34 Å), 1 Ca at 3.31 Å and 3 Sr at 3.38 Å", "Ca": "12 Pt at 3.15 Å, 6 B at 3.20 Å and 2 Sr at 3.31 Å", "Pt1": "6 Pt at 2.85 Å and 6 Sr at 3.25 Å [icosahedron]", "Pt2": "2 B at 2.16 and 2.21 Å (94° apart), 6 Pt at 2.75 to 2.96 Å, 2 Ca at 3.15 Å and 3 Sr (2 at 3.32 and 1 at 3.34 Å)", "B": "6 Pt (3 at 2.16 and 3 at 2.21 Å) and 3 Ca at 3.20 Å"}, "lowest_mixture_of_other_formulas": [{"formula": "Sr3Pt7B2", "space_group": "R-3m", "share_of_atoms": 0.667, "formation_energy_eV_per_atom": -0.859, "structure_is_from": "OQMD"}, {"formula": "Ca3Pt7B2", "space_group": "R-3m", "share_of_atoms": 0.333, "formation_energy_eV_per_atom": -0.917, "structure_is_by_analogy": true}], "energy_above_that_mixture_meV_per_atom": -10}, "structure": {"cell": {"a": 5.548, "c": 23.117}, "sites": [["Sr", "6c", 0, 0, 0.143], ["Ca", "3a", 0, 0, 0], ["Pt", "3b", 0, 0, 0.5], ["Pt", "18h", 0.1649, 0.8351, 0.3974], ["B", "6c", 0, 0, 0.3309]], "relaxed_in": "r²SCAN", "before_relaxation": {"source": "a calculated one from the Open Quantum Materials Database", "space_group": "R-3m", "cell": {"a": 5.586, "c": 23.268}, "sites": [["Sr", "6c", 0, 0, 0.1431], ["Ca", "3a", 0, 0, 0], ["Pt", "3b", 0, 0, 0.5], ["Pt", "18h", 0.1651, 0.8349, 0.3973], ["B", "6c", 0, 0, 0.331]]}}, "notes_on_the_results": {"notes": ["The formation energy is relative to fcc Sr (ferromagnetic in r²SCAN, unlike the real metal; the moments lower that metal by about 8 meV per Sr atom), fcc Ca, fcc Pt and α-rhombohedral B.", "The relaxed crystal is itself among the listed phases, one from OQMD.", "No lower state came from starting with parallel spins."]}, "run_times": {"relaxation_and_ground_state": ["The learned potential PET-MAD, first guess at the structure, which DFT may not use (12 atoms): 12 s on 4 vCPUs (AMD EPYC).", "Our DFT code, r²SCAN single point, 5 runs (12 atoms): from 8 s (196 k-points, light settings) to 21 s (196 k-points, spin-polarised, light settings) on 4 vCPUs (AMD EPYC), summing to 78 s.", "Our DFT code, r²SCAN relaxation (12 atoms, 196 k-points, 5 steps): 10 s on 16 vCPUs (AMD EPYC).", "Our DFT code, r²SCAN single point with band energies, 2 runs (12 atoms, 196 k-points): 9 s (bands at 150 k-points) and 22 s (bands at 398 k-points) on 16 vCPUs (AMD EPYC).", "Our DFT code, r²SCAN single point with band energies, 2 runs (12 atoms, 196 k-points): 18 s (bands at 41 k-points) and 30 s (bands at 47 k-points) on 4 vCPUs (AMD EPYC).", "Our DFT code, r²SCAN single point with density of states (12 atoms, 108 k-points, 864-point k-mesh for the density of states): 12 s on 16 vCPUs (Intel Xeon).", "Our DFT code, r²SCAN+SOC single point with density of states (12 atoms, 108 k-points, 864-point k-mesh for the density of states): 25 s on 16 vCPUs (AMD EPYC).", "Together these used 30 vCPU-minutes."]}}